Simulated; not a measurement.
{"material": "amorphous La₂O₃ on GaN", "family": "amorphous insulators on GaN and silicon carbide", "design": {"channel": "GaN", "host": "La", "guest": null, "share": 0.3, "nitrogen": 0}, "what": "one periodic stack of amorphous La₂O₃ and GaN(0001), with two interfaces", "formula": "Ga120La38H18N120O66", "method": "Quenched from the melt with the learned potential PET-MAD, and partly relaxed in r²SCAN with the channel's inner planes held. The barriers use this stack's line-up, HSE06 edges for the channel, and dielectric-dependent PBE0 edges for the vibrating glass. The channel is two mirrored halves, whose backs are capped with hydrogen and face each other across a gap.", "check_against_measurements": {"summary": "Barriers for holes were compared with 18 photoemission values from three groups, mostly of simple oxides on GaN. A change of insulator within one group's values was 0.63 eV off, against 1.03 eV for predicting no change, but among the metal oxides alone it was hardly better than predicting no change. Barriers for electrons failed the same check (1.6 eV off, no better than no change), and oxynitrides, the interface's own dipole and the other properties are unchecked.", "properties": {"barrier for holes": {"bar": "missed, with an error in a change of 0.63 eV, where 0.5 was allowed and predicting no change gives 1.03", "least_change_taken_as_resolved": "0.65 eV"}}, "failed": {"barrier for electrons": "an error in a change of 1.63 eV, against a bar of 0.50 and 1.60 for predicting no change"}}, "caveats": ["The hybrid's gaps of these glasses can miss those of real films by about 2 eV either way. Silica's is 9.9 eV against a measured 8.9 (Afanas'ev and Stesmans, 2000), and MgO's barriers on GaN are 2.3 eV for holes and 0.1 for electrons, against a measured 1.2 and 2.8 (Supardan and colleagues, 2019)."], "caution": "Some of these results are doubtful; see the notes after them.", "against_photoemission": "In this design's mean, the barrier for holes is 0.65 eV below one group's measured value.", "quench_ps": 13.8, "barriers_ev": {"electrons": 1.837, "holes": 0.075}, "r2scan_gap_at_one_k_point_ev": 2.067, "largest_force_left_ev_angstrom": 0.221, "structure_from_learned_potential": {"lattice_angstrom": [[9.567, 5.524, 0.0], [-9.567, 5.524, 0.0], [0.0, 0.0, 47.838]], "sites_fractional": [["Ga", 0.0069, 0.498, 0.5879], ["Ga", 0.1629, 0.828, 0.5871], ["Ga", 0.0053, 0.9948, 0.5879], ["Ga", 0.1619, 0.3251, 0.5869], ["Ga", 0.3352, 0.6691, 0.5771], ["Ga", 0.3354, 0.1702, 0.576], ["Ga", 0.4978, 0.5044, 0.5886], ["Ga", 0.672, 0.8314, 0.5879], ["Ga", 0.5034, 0.0006, 0.5877], ["Ga", 0.6709, 0.332, 0.5887], ["Ga", 0.8282, 0.6604, 0.5873], ["Ga", 0.8353, 0.1621, 0.5876], ["N", 0.1667, 0.6666, 0.5721], ["N", 0.3337, 0.9991, 0.5734], ["N", 0.1652, 0.1638, 0.5715], ["N", 0.3293, 0.497, 0.5732], ["N", 0.5044, 0.8359, 0.573], ["N", 0.5049, 0.3387, 0.574], ["N", 0.6633, 0.6632, 0.5731], ["N", 0.8388, 0.9973, 0.5739], ["N", 0.6682, 0.1653, 0.5739], ["N", 0.8374, 0.4967, 0.5743], ["N", 0.9973, 0.8267, 0.5732], ["N", 0.9997, 0.3296, 0.5731], ["Ga", 0.1637, 0.666, 0.531], ["Ga", 0.3333, 0.9968, 0.5314], ["Ga", 0.163, 0.1658, 0.5307], ["Ga", 0.3329, 0.497, 0.5314], ["Ga", 0.5038, 0.8363, 0.5314], ["Ga", 0.5047, 0.3376, 0.5316], ["Ga", 0.6669, 0.6669, 0.5326], ["Ga", 0.8344, 1.0, 0.5329], ["Ga", 0.6679, 0.1673, 0.5329], ["Ga", 0.8343, 0.4999, 0.5331], ["Ga", 0.9988, 0.8325, 0.5326], ["Ga", 0.9992, 0.3328, 0.5326], ["N", 0.0, 0.5, 0.5188], ["N", 0.1667, 0.8333, 0.5188], ["N", 0.0, 0.0, 0.5188], ["N", 0.1667, 0.3333, 0.5188], ["N", 0.3333, 0.6667, 0.5188], ["N", 0.3333, 0.1667, 0.5188], ["N", 0.5, 0.5, 0.5188], ["N", 0.6667, 0.8333, 0.5188], ["N", 0.5, 0.0, 0.5188], ["N", 0.6667, 0.3333, 0.5188], ["N", 0.8333, 0.6667, 0.5188], ["N", 0.8333, 0.1667, 0.5188], ["Ga", 0.0, 0.5, 0.4779], ["Ga", 0.1667, 0.8333, 0.4779], ["Ga", 0.0, 0.0, 0.4779], ["Ga", 0.1667, 0.3333, 0.4779], ["Ga", 0.3333, 0.6667, 0.4779], ["Ga", 0.3333, 0.1667, 0.4779], ["Ga", 0.5, 0.5, 0.4779], ["Ga", 0.6667, 0.8333, 0.4779], ["Ga", 0.5, 0.0, 0.4779], ["Ga", 0.6667, 0.3333, 0.4779], ["Ga", 0.8333, 0.6667, 0.4779], ["Ga", 0.8333, 0.1667, 0.4779], ["N", 0.1667, 0.6667, 0.4645], ["N", 0.3333, 1.0, 0.4645], ["N", 0.1667, 0.1667, 0.4645], ["N", 0.3333, 0.5, 0.4645], ["N", 0.5, 0.8333, 0.4645], ["N", 0.5, 0.3333, 0.4645], ["N", 0.6667, 0.6667, 0.4645], ["N", 0.8333, 1.0, 0.4645], ["N", 0.6667, 0.1667, 0.4645], ["N", 0.8333, 0.5, 0.4645], ["N", 0.0, 0.8333, 0.4645], ["N", 1.0, 0.3333, 0.4645], ["Ga", 0.1667, 0.6667, 0.4236], ["Ga", 0.3333, 1.0, 0.4236], ["Ga", 0.1667, 0.1667, 0.4236], ["Ga", 0.3333, 0.5, 0.4236], ["Ga", 0.5, 0.8333, 0.4236], ["Ga", 0.5, 0.3333, 0.4236], ["Ga", 0.6667, 0.6667, 0.4236], ["Ga", 0.8333, 1.0, 0.4236], ["Ga", 0.6667, 0.1667, 0.4236], ["Ga", 0.8333, 0.5, 0.4236], ["Ga", 0.0, 0.8333, 0.4236], ["Ga", 1.0, 0.3333, 0.4236], ["N", 0.0, 0.5, 0.4103], ["N", 0.1667, 0.8333, 0.4103], ["N", 0.0, 0.0, 0.4103], ["N", 0.1667, 0.3333, 0.4103], ["N", 0.3333, 0.6667, 0.4103], ["N", 0.3333, 0.1667, 0.4103], ["N", 0.5, 0.5, 0.4103], ["N", 0.6667, 0.8333, 0.4103], ["N", 0.5, 0.0, 0.4103], ["N", 0.6667, 0.3333, 0.4103], ["N", 0.8333, 0.6667, 0.4103], ["N", 0.8333, 0.1667, 0.4103], ["Ga", 0.0, 0.5, 0.3693], ["Ga", 0.1667, 0.8333, 0.3693], ["Ga", 0.0, 0.0, 0.3693], ["Ga", 0.1667, 0.3333, 0.3693], ["Ga", 0.3333, 0.6667, 0.3693], ["Ga", 0.3333, 0.1667, 0.3693], ["Ga", 0.5, 0.5, 0.3693], ["Ga", 0.6667, 0.8333, 0.3693], ["Ga", 0.5, 0.0, 0.3693], ["Ga", 0.6667, 0.3333, 0.3693], ["Ga", 0.8333, 0.6667, 0.3693], ["Ga", 0.8333, 0.1667, 0.3693], ["N", 0.1667, 0.6667, 0.356], ["N", 0.3333, 1.0, 0.356], ["N", 0.1667, 0.1667, 0.356], ["N", 0.3333, 0.5, 0.356], ["N", 0.5, 0.8333, 0.356], ["N", 0.5, 0.3333, 0.356], ["N", 0.6667, 0.6667, 0.356], ["N", 0.8333, 1.0, 0.356], ["N", 0.6667, 0.1667, 0.356], ["N", 0.8333, 0.5, 0.356], ["N", 0.0, 0.8333, 0.356], ["N", 1.0, 0.3333, 0.356], ["H", 0.3333, 1.0, 0.3346], ["H", 0.1667, 0.1667, 0.3346], ["H", 0.3333, 0.5, 0.3346], ["H", 0.5, 0.8333, 0.3346], ["H", 0.6667, 0.6667, 0.3346], ["H", 0.6667, 0.1667, 0.3346], ["H", 0.8333, 0.5, 0.3346], ["H", 0.0, 0.8333, 0.3346], ["H", 1.0, 0.3333, 0.3346], ["Ga", 0.0044, 0.5019, 0.9972], ["Ga", 0.1636, 0.8299, 0.0089], ["Ga", 0.0087, 0.9958, 0.997], ["Ga", 0.1677, 0.3305, 0.9979], ["Ga", 0.3411, 0.6739, 0.9974], ["Ga", 0.3358, 0.1642, 0.005], ["Ga", 0.4985, 0.5001, 0.9974], ["Ga", 0.6707, 0.8434, 0.9997], ["Ga", 0.5026, 0.0182, 0.0018], ["Ga", 0.6694, 0.3294, 0.0065], ["Ga", 0.8281, 0.6626, 0.9994], ["Ga", 0.8383, 0.1691, 0.9962], ["N", 0.1709, 0.666, 0.013], ["N", 0.329, 0.9976, 0.016], ["N", 0.1697, 0.1659, 0.0132], ["N", 0.3341, 0.5018, 0.0117], ["N", 0.5017, 0.8452, 0.0125], ["N", 0.5023, 0.3343, 0.013], ["N", 0.6626, 0.6677, 0.0124], ["N", 0.8453, 0.0058, 0.0116], ["N", 0.6758, 0.1683, 0.0153], ["N", 0.8356, 0.4991, 0.013], ["N", 0.9953, 0.8273, 0.0144], ["N", 0.0036, 0.3357, 0.0117], ["Ga", 0.1675, 0.6635, 0.0548], ["Ga", 0.3343, 0.0003, 0.0569], ["Ga", 0.165, 0.1666, 0.0544], ["Ga", 0.3331, 0.4999, 0.0531], ["Ga", 0.5001, 0.834, 0.0538], ["Ga", 0.5002, 0.3353, 0.0554], ["Ga", 0.6656, 0.667, 0.0536], ["Ga", 0.8353, 0.0016, 0.0531], ["Ga", 0.669, 0.1657, 0.0557], ["Ga", 0.836, 0.5019, 0.0546], ["Ga", 0.9971, 0.8333, 0.0553], ["Ga", 0.0, 0.333, 0.0529], ["N", 0.0, 0.5, 0.0677], ["N", 0.1667, 0.8333, 0.0677], ["N", 0.0, 0.0, 0.0677], ["N", 0.1667, 0.3333, 0.0677], ["N", 0.3333, 0.6667, 0.0677], ["N", 0.3333, 0.1667, 0.0677], ["N", 0.5, 0.5, 0.0677], ["N", 0.6667, 0.8333, 0.0677], ["N", 0.5, 0.0, 0.0677], ["N", 0.6667, 0.3333, 0.0677], ["N", 0.8333, 0.6667, 0.0677], ["N", 0.8333, 0.1667, 0.0677], ["Ga", 0.0, 0.5, 0.1086], ["Ga", 0.1667, 0.8333, 0.1086], ["Ga", 0.0, 0.0, 0.1086], ["Ga", 0.1667, 0.3333, 0.1086], ["Ga", 0.3333, 0.6667, 0.1086], ["Ga", 0.3333, 0.1667, 0.1086], ["Ga", 0.5, 0.5, 0.1086], ["Ga", 0.6667, 0.8333, 0.1086], ["Ga", 0.5, 0.0, 0.1086], ["Ga", 0.6667, 0.3333, 0.1086], ["Ga", 0.8333, 0.6667, 0.1086], ["Ga", 0.8333, 0.1667, 0.1086], ["N", 0.1667, 0.6667, 0.122], ["N", 0.3333, 1.0, 0.122], ["N", 0.1667, 0.1667, 0.122], ["N", 0.3333, 0.5, 0.122], ["N", 0.5, 0.8333, 0.122], ["N", 0.5, 0.3333, 0.122], ["N", 0.6667, 0.6667, 0.122], ["N", 0.8333, 1.0, 0.122], ["N", 0.6667, 0.1667, 0.122], ["N", 0.8333, 0.5, 0.122], ["N", 0.0, 0.8333, 0.122], ["N", 1.0, 0.3333, 0.122], ["Ga", 0.1667, 0.6667, 0.1629], ["Ga", 0.3333, 1.0, 0.1629], ["Ga", 0.1667, 0.1667, 0.1629], ["Ga", 0.3333, 0.5, 0.1629], ["Ga", 0.5, 0.8333, 0.1629], ["Ga", 0.5, 0.3333, 0.1629], ["Ga", 0.6667, 0.6667, 0.1629], ["Ga", 0.8333, 1.0, 0.1629], ["Ga", 0.6667, 0.1667, 0.1629], ["Ga", 0.8333, 0.5, 0.1629], ["Ga", 0.0, 0.8333, 0.1629], ["Ga", 1.0, 0.3333, 0.1629], ["N", 0.0, 0.5, 0.1763], ["N", 0.1667, 0.8333, 0.1763], ["N", 0.0, 0.0, 0.1763], ["N", 0.1667, 0.3333, 0.1763], ["N", 0.3333, 0.6667, 0.1763], ["N", 0.3333, 0.1667, 0.1763], ["N", 0.5, 0.5, 0.1763], ["N", 0.6667, 0.8333, 0.1763], ["N", 0.5, 0.0, 0.1763], ["N", 0.6667, 0.3333, 0.1763], ["N", 0.8333, 0.6667, 0.1763], ["N", 0.8333, 0.1667, 0.1763], ["Ga", 0.0, 0.5, 0.2172], ["Ga", 0.1667, 0.8333, 0.2172], ["Ga", 0.0, 0.0, 0.2172], ["Ga", 0.1667, 0.3333, 0.2172], ["Ga", 0.3333, 0.6667, 0.2172], ["Ga", 0.3333, 0.1667, 0.2172], ["Ga", 0.5, 0.5, 0.2172], ["Ga", 0.6667, 0.8333, 0.2172], ["Ga", 0.5, 0.0, 0.2172], ["Ga", 0.6667, 0.3333, 0.2172], ["Ga", 0.8333, 0.6667, 0.2172], ["Ga", 0.8333, 0.1667, 0.2172], ["N", 0.1667, 0.6667, 0.2305], ["N", 0.3333, 1.0, 0.2305], ["N", 0.1667, 0.1667, 0.2305], ["N", 0.3333, 0.5, 0.2305], ["N", 0.5, 0.8333, 0.2305], ["N", 0.5, 0.3333, 0.2305], ["N", 0.6667, 0.6667, 0.2305], ["N", 0.8333, 1.0, 0.2305], ["N", 0.6667, 0.1667, 0.2305], ["N", 0.8333, 0.5, 0.2305], ["N", 0.0, 0.8333, 0.2305], ["N", 1.0, 0.3333, 0.2305], ["H", 0.3333, 1.0, 0.2519], ["H", 0.1667, 0.1667, 0.2519], ["H", 0.3333, 0.5, 0.2519], ["H", 0.5, 0.8333, 0.2519], ["H", 0.6667, 0.6667, 0.2519], ["H", 0.6667, 0.1667, 0.2519], ["H", 0.8333, 0.5, 0.2519], ["H", 0.0, 0.8333, 0.2519], ["H", 1.0, 0.3333, 0.2519], ["La", 0.0154, 0.9465, 0.8394], ["O", 0.4437, 0.4251, 0.8043], ["O", 0.0641, 0.9767, 0.9618], ["O", 0.4145, 0.7233, 0.6807], ["O", 0.9324, 0.6954, 0.8273], ["La", 0.5328, 0.6926, 0.7298], ["O", 0.8697, 0.7964, 0.9117], ["O", 0.4917, 0.4731, 0.9589], ["O", 0.8048, 0.5166, 0.7761], ["O", 0.9807, 0.0637, 0.8784], ["La", 0.3122, 0.5517, 0.7926], ["O", 0.7427, 0.7904, 0.844], ["O", 0.665, 0.332, 0.6274], ["O", 0.92, 0.3586, 0.7379], ["La", 0.0505, 0.749, 0.7828], ["O", 0.5433, 0.1177, 0.9045], ["O", 0.5624, 0.9225, 0.8274], ["O", 0.2799, 0.8857, 0.9269], ["La", 0.5455, 0.4032, 0.7607], ["O", 0.6648, 0.8365, 0.6254], ["O", 0.9485, 0.9154, 0.782], ["O", 0.0529, 0.5021, 0.6252], ["La", 0.9055, 0.3614, 0.9255], ["O", 0.8179, 0.1887, 0.9591], ["La", 0.0762, 0.1167, 0.9241], ["O", 0.0838, 0.8415, 0.8719], ["La", 0.6133, 0.4712, 0.6553], ["La", 0.0482, 0.2882, 0.8565], ["La", 0.1795, 0.1495, 0.7839], ["La", 0.6661, 0.6988, 0.9359], ["O", 0.7176, 0.6485, 0.726], ["La", 0.0426, 0.7481, 0.9364], ["O", 0.1672, 0.303, 0.9601], ["La", 0.9837, 0.7807, 0.6544], ["O", 0.1299, 0.1339, 0.732], ["O", 0.021, 0.5361, 0.9596], ["La", 0.4526, 0.0431, 0.8054], ["O", 0.3937, 0.4287, 0.7325], ["La", 0.355, 0.1523, 0.7138], ["O", 0.4463, 0.9876, 0.7213], ["La", 0.3014, 0.4935, 0.9317], ["O", 0.1041, 0.3482, 0.9054], ["O", 0.2716, 0.5058, 0.8426], ["La", 0.6888, 0.2879, 0.8658], ["O", 0.4688, 0.5074, 0.6262], ["La", 0.398, 0.3486, 0.8532], ["O", 0.1251, 0.6007, 0.7996], ["La", 0.8475, 0.527, 0.7244], ["La", 0.0966, 0.6359, 0.851], ["O", 0.2106, 0.9464, 0.8062], ["O", 0.1726, 0.8275, 0.6249], ["O", 0.7783, 0.1397, 0.6819], ["O", 0.5851, 0.8365, 0.9032], ["La", 0.7302, 0.951, 0.7932], ["La", 0.7491, 0.9888, 0.8698], ["La", 0.9112, 0.3606, 0.79], ["La", 0.1485, 0.3709, 0.728], ["O", 0.8402, 0.1581, 0.6259], ["O", 0.4936, 0.1148, 0.9695], ["La", 0.6086, 0.9354, 0.6568], ["La", 0.7036, 0.6198, 0.8103], ["O", 0.4644, 0.5342, 0.8939], ["O", 0.1239, 0.3377, 0.7781], ["O", 0.235, 0.9506, 0.6801], ["O", 0.1872, 0.1883, 0.8332], ["O", 0.6158, 0.3104, 0.7228], ["O", 0.687, 0.1415, 0.7803], ["O", 0.9836, 0.5771, 0.8969], ["La", 0.8658, 0.351, 0.6546], ["O", 0.4656, 0.1636, 0.8446], ["O", 0.804, 0.6458, 0.625], ["O", 0.489, 0.0001, 0.626], ["O", 0.3035, 0.1929, 0.9048], ["O", 0.388, 0.1698, 0.7672], ["O", 0.9126, 0.3951, 0.8383], ["La", 0.4645, 0.7026, 0.8626], ["O", 0.8879, 0.1041, 0.8253], ["La", 0.2654, 0.5195, 0.6464], ["O", 0.8304, 0.2118, 0.8841], ["La", 0.6918, 0.1363, 0.7287], ["O", 0.3181, 0.7839, 0.8659], ["O", 0.05, 0.7579, 0.7318], ["La", 0.2697, 0.7838, 0.7092], ["O", 0.8259, 0.6581, 0.9618], ["O", 0.1684, 0.3059, 0.6246], ["O", 0.6949, 0.4146, 0.9061], ["La", 0.5015, 0.2734, 0.9327], ["La", 0.5105, 0.9348, 0.9385], ["O", 0.9184, 0.9209, 0.6803], ["La", 0.9976, 0.1317, 0.656], ["O", 0.105, 0.3776, 0.6779], ["La", 0.9178, 0.9016, 0.7287], ["O", 0.5637, 0.6962, 0.7796], ["O", 0.7238, 0.9345, 0.739], ["O", 0.2895, 0.6222, 0.7411], ["O", 0.6686, 0.866, 0.9621], ["O", 0.415, 0.2552, 0.6702], ["La", 0.8214, 0.6398, 0.8784], ["O", 0.3616, 0.69, 0.9593], ["La", 0.3254, 0.0642, 0.6403], ["La", 0.3186, 0.9841, 0.8832], ["O", 0.0535, 0.001, 0.6252], ["O", 0.6445, 0.4723, 0.8477], ["O", 0.8498, 0.5372, 0.6757]]}, "structure_after_r2scan": {"lattice_angstrom": [[9.567, 5.524, 0.0], [-9.567, 5.524, 0.0], [0.0, 0.0, 47.838]], "sites_fractional": [["Ga", 0.0061, 0.4982, 0.5883], ["Ga", 0.1606, 0.8273, 0.5877], ["Ga", 0.004, 0.9952, 0.5884], ["Ga", 0.1613, 0.326, 0.5876], ["Ga", 0.3347, 0.6692, 0.5777], ["Ga", 0.3346, 0.1702, 0.5766], ["Ga", 0.4972, 0.5054, 0.589], ["Ga", 0.6702, 0.8314, 0.5883], ["Ga", 0.5022, 0.0005, 0.5884], ["Ga", 0.6699, 0.3322, 0.5891], ["Ga", 0.8268, 0.6606, 0.5877], ["Ga", 0.8345, 0.1623, 0.5883], ["N", 0.1662, 0.667, 0.5722], ["N", 0.3325, 0.9989, 0.5736], ["N", 0.1646, 0.1643, 0.5718], ["N", 0.3286, 0.4971, 0.5731], ["N", 0.5032, 0.8365, 0.5729], ["N", 0.504, 0.3389, 0.574], ["N", 0.6624, 0.6637, 0.573], ["N", 0.8378, 0.9977, 0.574], ["N", 0.6671, 0.1652, 0.5741], ["N", 0.8368, 0.4971, 0.5744], ["N", 0.9961, 0.8273, 0.5733], ["N", 0.9989, 0.3297, 0.5732], ["Ga", 0.1637, 0.6661, 0.5314], ["Ga", 0.3333, 0.9968, 0.532], ["Ga", 0.1629, 0.1659, 0.5312], ["Ga", 0.3327, 0.4972, 0.5318], ["Ga", 0.5036, 0.8364, 0.5318], ["Ga", 0.5047, 0.3378, 0.5321], ["Ga", 0.6668, 0.667, 0.5329], ["Ga", 0.8343, 0.0001, 0.5333], ["Ga", 0.6677, 0.1672, 0.5334], ["Ga", 0.8343, 0.5, 0.5335], ["Ga", 0.9985, 0.8325, 0.533], ["Ga", 0.999, 0.3327, 0.533], ["N", 0.0, 0.5, 0.5188], ["N", 0.1667, 0.8333, 0.5188], ["N", 0.0, 0.0, 0.5188], ["N", 0.1667, 0.3333, 0.5188], ["N", 0.3333, 0.6667, 0.5188], ["N", 0.3333, 0.1667, 0.5188], ["N", 0.5, 0.5, 0.5188], ["N", 0.6667, 0.8333, 0.5188], ["N", 0.5, 0.0, 0.5188], ["N", 0.6667, 0.3333, 0.5188], ["N", 0.8333, 0.6667, 0.5188], ["N", 0.8333, 0.1667, 0.5188], ["Ga", 0.0, 0.5, 0.4779], ["Ga", 0.1667, 0.8333, 0.4779], ["Ga", 0.0, 0.0, 0.4779], ["Ga", 0.1667, 0.3333, 0.4779], ["Ga", 0.3333, 0.6667, 0.4779], ["Ga", 0.3333, 0.1667, 0.4779], ["Ga", 0.5, 0.5, 0.4779], ["Ga", 0.6667, 0.8333, 0.4779], ["Ga", 0.5, 0.0, 0.4779], ["Ga", 0.6667, 0.3333, 0.4779], ["Ga", 0.8333, 0.6667, 0.4779], ["Ga", 0.8333, 0.1667, 0.4779], ["N", 0.1667, 0.6667, 0.4645], ["N", 0.3333, 1.0, 0.4645], ["N", 0.1667, 0.1667, 0.4645], ["N", 0.3333, 0.5, 0.4645], ["N", 0.5, 0.8333, 0.4645], ["N", 0.5, 0.3333, 0.4645], ["N", 0.6667, 0.6667, 0.4645], ["N", 0.8333, 1.0, 0.4645], ["N", 0.6667, 0.1667, 0.4645], ["N", 0.8333, 0.5, 0.4645], ["N", 0.0, 0.8333, 0.4645], ["N", 1.0, 0.3333, 0.4645], ["Ga", 0.1667, 0.6667, 0.4236], ["Ga", 0.3333, 1.0, 0.4236], ["Ga", 0.1667, 0.1667, 0.4236], ["Ga", 0.3333, 0.5, 0.4236], ["Ga", 0.5, 0.8333, 0.4236], ["Ga", 0.5, 0.3333, 0.4236], ["Ga", 0.6667, 0.6667, 0.4236], ["Ga", 0.8333, 1.0, 0.4236], ["Ga", 0.6667, 0.1667, 0.4236], ["Ga", 0.8333, 0.5, 0.4236], ["Ga", 0.0, 0.8333, 0.4236], ["Ga", 1.0, 0.3333, 0.4236], ["N", 0.0, 0.5, 0.4103], ["N", 0.1667, 0.8333, 0.4103], ["N", 0.0, 0.0, 0.4103], ["N", 0.1667, 0.3333, 0.4103], ["N", 0.3333, 0.6667, 0.4103], ["N", 0.3333, 0.1667, 0.4103], ["N", 0.5, 0.5, 0.4103], ["N", 0.6667, 0.8333, 0.4103], ["N", 0.5, 0.0, 0.4103], ["N", 0.6667, 0.3333, 0.4103], ["N", 0.8333, 0.6667, 0.4103], ["N", 0.8333, 0.1667, 0.4103], ["Ga", 0.0, 0.5, 0.3693], ["Ga", 0.1667, 0.8333, 0.3693], ["Ga", 0.0, 0.0, 0.3693], ["Ga", 0.1667, 0.3333, 0.3693], ["Ga", 0.3333, 0.6667, 0.3693], ["Ga", 0.3333, 0.1667, 0.3693], ["Ga", 0.5, 0.5, 0.3693], ["Ga", 0.6667, 0.8333, 0.3693], ["Ga", 0.5, 0.0, 0.3693], ["Ga", 0.6667, 0.3333, 0.3693], ["Ga", 0.8333, 0.6667, 0.3693], ["Ga", 0.8333, 0.1667, 0.3693], ["N", 0.1667, 0.6667, 0.356], ["N", 0.3333, 1.0, 0.356], ["N", 0.1667, 0.1667, 0.356], ["N", 0.3333, 0.5, 0.356], ["N", 0.5, 0.8333, 0.356], ["N", 0.5, 0.3333, 0.356], ["N", 0.6667, 0.6667, 0.356], ["N", 0.8333, 1.0, 0.356], ["N", 0.6667, 0.1667, 0.356], ["N", 0.8333, 0.5, 0.356], ["N", 0.0, 0.8333, 0.356], ["N", 1.0, 0.3333, 0.356], ["H", 0.3333, 1.0, 0.3346], ["H", 0.1667, 0.1667, 0.3346], ["H", 0.3333, 0.5, 0.3346], ["H", 0.5, 0.8333, 0.3346], ["H", 0.6667, 0.6667, 0.3346], ["H", 0.6667, 0.1667, 0.3346], ["H", 0.8333, 0.5, 0.3346], ["H", 0.0, 0.8333, 0.3346], ["H", 1.0, 0.3333, 0.3346], ["Ga", 0.001, 0.5022, 0.9961], ["Ga", 0.1623, 0.8298, 0.0073], ["Ga", 0.0093, 0.9988, 0.997], ["Ga", 0.1692, 0.3325, 0.9981], ["Ga", 0.3391, 0.6738, 0.9982], ["Ga", 0.3489, 0.1707, 0.0012], ["Ga", 0.4972, 0.5017, 0.9989], ["Ga", 0.6726, 0.8492, 0.0002], ["Ga", 0.5018, 0.0149, 0.0057], ["Ga", 0.6541, 0.3181, 0.0011], ["Ga", 0.8261, 0.6616, 0.9976], ["Ga", 0.8351, 0.1727, 0.9969], ["N", 0.1684, 0.6659, 0.0131], ["N", 0.3271, 0.997, 0.0156], ["N", 0.1762, 0.1673, 0.012], ["N", 0.3326, 0.5037, 0.0126], ["N", 0.5009, 0.8431, 0.0138], ["N", 0.503, 0.3421, 0.0151], ["N", 0.6645, 0.673, 0.012], ["N", 0.8471, 0.0109, 0.012], ["N", 0.6729, 0.1681, 0.0161], ["N", 0.8274, 0.4931, 0.0109], ["N", 0.9941, 0.827, 0.0137], ["N", 0.0039, 0.3377, 0.0116], ["Ga", 0.1669, 0.6638, 0.0543], ["Ga", 0.3327, 0.0005, 0.0564], ["Ga", 0.1674, 0.1671, 0.0532], ["Ga", 0.333, 0.4998, 0.0533], ["Ga", 0.4999, 0.8333, 0.0544], ["Ga", 0.5009, 0.3357, 0.055], ["Ga", 0.6659, 0.6671, 0.0531], ["Ga", 0.8361, 0.0028, 0.053], ["Ga", 0.6695, 0.1682, 0.0558], ["Ga", 0.8332, 0.4994, 0.0527], ["Ga", 0.9966, 0.8328, 0.0546], ["Ga", 0.0004, 0.3338, 0.0526], ["N", 0.0, 0.5, 0.0677], ["N", 0.1667, 0.8333, 0.0677], ["N", 0.0, 0.0, 0.0677], ["N", 0.1667, 0.3333, 0.0677], ["N", 0.3333, 0.6667, 0.0677], ["N", 0.3333, 0.1667, 0.0677], ["N", 0.5, 0.5, 0.0677], ["N", 0.6667, 0.8333, 0.0677], ["N", 0.5, 0.0, 0.0677], ["N", 0.6667, 0.3333, 0.0677], ["N", 0.8333, 0.6667, 0.0677], ["N", 0.8333, 0.1667, 0.0677], ["Ga", 0.0, 0.5, 0.1086], ["Ga", 0.1667, 0.8333, 0.1086], ["Ga", 0.0, 0.0, 0.1086], ["Ga", 0.1667, 0.3333, 0.1086], ["Ga", 0.3333, 0.6667, 0.1086], ["Ga", 0.3333, 0.1667, 0.1086], ["Ga", 0.5, 0.5, 0.1086], ["Ga", 0.6667, 0.8333, 0.1086], ["Ga", 0.5, 0.0, 0.1086], ["Ga", 0.6667, 0.3333, 0.1086], ["Ga", 0.8333, 0.6667, 0.1086], ["Ga", 0.8333, 0.1667, 0.1086], ["N", 0.1667, 0.6667, 0.122], ["N", 0.3333, 1.0, 0.122], ["N", 0.1667, 0.1667, 0.122], ["N", 0.3333, 0.5, 0.122], ["N", 0.5, 0.8333, 0.122], ["N", 0.5, 0.3333, 0.122], ["N", 0.6667, 0.6667, 0.122], ["N", 0.8333, 1.0, 0.122], ["N", 0.6667, 0.1667, 0.122], ["N", 0.8333, 0.5, 0.122], ["N", 0.0, 0.8333, 0.122], ["N", 1.0, 0.3333, 0.122], ["Ga", 0.1667, 0.6667, 0.1629], ["Ga", 0.3333, 1.0, 0.1629], ["Ga", 0.1667, 0.1667, 0.1629], ["Ga", 0.3333, 0.5, 0.1629], ["Ga", 0.5, 0.8333, 0.1629], ["Ga", 0.5, 0.3333, 0.1629], ["Ga", 0.6667, 0.6667, 0.1629], ["Ga", 0.8333, 1.0, 0.1629], ["Ga", 0.6667, 0.1667, 0.1629], ["Ga", 0.8333, 0.5, 0.1629], ["Ga", 0.0, 0.8333, 0.1629], ["Ga", 1.0, 0.3333, 0.1629], ["N", 0.0, 0.5, 0.1763], ["N", 0.1667, 0.8333, 0.1763], ["N", 0.0, 0.0, 0.1763], ["N", 0.1667, 0.3333, 0.1763], ["N", 0.3333, 0.6667, 0.1763], ["N", 0.3333, 0.1667, 0.1763], ["N", 0.5, 0.5, 0.1763], ["N", 0.6667, 0.8333, 0.1763], ["N", 0.5, 0.0, 0.1763], ["N", 0.6667, 0.3333, 0.1763], ["N", 0.8333, 0.6667, 0.1763], ["N", 0.8333, 0.1667, 0.1763], ["Ga", 0.0, 0.5, 0.2172], ["Ga", 0.1667, 0.8333, 0.2172], ["Ga", 0.0, 0.0, 0.2172], ["Ga", 0.1667, 0.3333, 0.2172], ["Ga", 0.3333, 0.6667, 0.2172], ["Ga", 0.3333, 0.1667, 0.2172], ["Ga", 0.5, 0.5, 0.2172], ["Ga", 0.6667, 0.8333, 0.2172], ["Ga", 0.5, 0.0, 0.2172], ["Ga", 0.6667, 0.3333, 0.2172], ["Ga", 0.8333, 0.6667, 0.2172], ["Ga", 0.8333, 0.1667, 0.2172], ["N", 0.1667, 0.6667, 0.2305], ["N", 0.3333, 1.0, 0.2305], ["N", 0.1667, 0.1667, 0.2305], ["N", 0.3333, 0.5, 0.2305], ["N", 0.5, 0.8333, 0.2305], ["N", 0.5, 0.3333, 0.2305], ["N", 0.6667, 0.6667, 0.2305], ["N", 0.8333, 1.0, 0.2305], ["N", 0.6667, 0.1667, 0.2305], ["N", 0.8333, 0.5, 0.2305], ["N", 0.0, 0.8333, 0.2305], ["N", 1.0, 0.3333, 0.2305], ["H", 0.3333, 1.0, 0.2519], ["H", 0.1667, 0.1667, 0.2519], ["H", 0.3333, 0.5, 0.2519], ["H", 0.5, 0.8333, 0.2519], ["H", 0.6667, 0.6667, 0.2519], ["H", 0.6667, 0.1667, 0.2519], ["H", 0.8333, 0.5, 0.2519], ["H", 0.0, 0.8333, 0.2519], ["H", 1.0, 0.3333, 0.2519], ["La", 0.0096, 0.947, 0.8415], ["O", 0.4233, 0.4178, 0.8043], ["O", 0.0516, 0.9782, 0.961], ["O", 0.4057, 0.7256, 0.6808], ["O", 0.9177, 0.6984, 0.8297], ["La", 0.5194, 0.6942, 0.7298], ["O", 0.8184, 0.811, 0.9064], ["O", 0.4858, 0.4776, 0.9606], ["O", 0.7975, 0.5224, 0.7766], ["O", 0.9955, 0.0784, 0.8815], ["La", 0.3031, 0.5597, 0.7939], ["O", 0.7053, 0.773, 0.8451], ["O", 0.6616, 0.3312, 0.6275], ["O", 0.904, 0.3597, 0.7379], ["La", 0.0357, 0.753, 0.7835], ["O", 0.531, 0.1229, 0.907], ["O", 0.504, 0.8828, 0.8209], ["O", 0.2735, 0.9004, 0.9318], ["La", 0.5281, 0.4066, 0.7607], ["O", 0.6547, 0.8335, 0.6253], ["O", 0.9361, 0.9177, 0.7821], ["O", 0.0519, 0.5027, 0.6253], ["La", 0.8966, 0.3672, 0.9251], ["O", 0.7965, 0.2065, 0.9618], ["La", 0.0869, 0.1339, 0.925], ["O", 0.0716, 0.8464, 0.8784], ["La", 0.6062, 0.4667, 0.656], ["La", 0.0326, 0.284, 0.8568], ["La", 0.1653, 0.1561, 0.7845], ["La", 0.6456, 0.7067, 0.9379], ["O", 0.7031, 0.6491, 0.7248], ["La", 0.0381, 0.7544, 0.933], ["O", 0.1685, 0.3161, 0.9601], ["La", 0.9732, 0.7822, 0.6554], ["O", 0.1116, 0.1386, 0.7312], ["O", 0.0267, 0.5478, 0.959], ["La", 0.4333, 0.0406, 0.8043], ["O", 0.3768, 0.4291, 0.7327], ["La", 0.3407, 0.1525, 0.7145], ["O", 0.4298, 0.9877, 0.7225], ["La", 0.2931, 0.5096, 0.9306], ["O", 0.098, 0.3614, 0.9055], ["O", 0.2671, 0.507, 0.8442], ["La", 0.679, 0.2748, 0.8654], ["O", 0.4665, 0.5079, 0.6264], ["La", 0.3849, 0.348, 0.8532], ["O", 0.1099, 0.6046, 0.801], ["La", 0.8323, 0.5287, 0.7247], ["La", 0.0807, 0.6373, 0.8523], ["O", 0.1922, 0.947, 0.8089], ["O", 0.1632, 0.8244, 0.6253], ["O", 0.7664, 0.1419, 0.6826], ["O", 0.5542, 0.8357, 0.9066], ["La", 0.7091, 0.9429, 0.7957], ["La", 0.7601, 0.9691, 0.8784], ["La", 0.8995, 0.3699, 0.7899], ["La", 0.1334, 0.3732, 0.7288], ["O", 0.8387, 0.1585, 0.6263], ["O", 0.4959, 0.1716, 0.9752], ["La", 0.6058, 0.9345, 0.658], ["La", 0.6878, 0.6146, 0.8108], ["O", 0.4715, 0.5385, 0.8974], ["O", 0.1091, 0.3435, 0.7794], ["O", 0.2182, 0.9514, 0.6805], ["O", 0.1712, 0.1881, 0.8334], ["O", 0.6012, 0.3115, 0.7234], ["O", 0.6784, 0.1423, 0.7823], ["O", 0.9715, 0.5767, 0.8973], ["La", 0.8626, 0.3517, 0.6556], ["O", 0.4531, 0.1544, 0.8456], ["O", 0.7989, 0.6468, 0.625], ["O", 0.484, 0.997, 0.6264], ["O", 0.3026, 0.2042, 0.9028], ["O", 0.3687, 0.1689, 0.7665], ["O", 0.8993, 0.3875, 0.8392], ["La", 0.4518, 0.7102, 0.8627], ["O", 0.8619, 0.0732, 0.8312], ["La", 0.262, 0.5222, 0.6475], ["O", 0.8154, 0.1969, 0.8869], ["La", 0.6785, 0.1368, 0.7304], ["O", 0.2977, 0.7779, 0.8704], ["O", 0.0355, 0.7605, 0.7322], ["La", 0.2546, 0.7839, 0.7102], ["O", 0.8222, 0.6666, 0.9599], ["O", 0.1671, 0.3076, 0.625], ["O", 0.6953, 0.414, 0.9056], ["La", 0.4989, 0.3012, 0.9305], ["La", 0.5075, 0.9524, 0.9399], ["O", 0.9021, 0.9219, 0.6799], ["La", 0.9958, 0.134, 0.6572], ["O", 0.0965, 0.3791, 0.6781], ["La", 0.9032, 0.9054, 0.7294], ["O", 0.553, 0.6855, 0.779], ["O", 0.7069, 0.9338, 0.7397], ["O", 0.2762, 0.6273, 0.7416], ["O", 0.6709, 0.8893, 0.9635], ["O", 0.406, 0.2541, 0.6696], ["La", 0.7893, 0.6301, 0.8796], ["O", 0.3693, 0.6982, 0.9607], ["La", 0.3169, 0.0609, 0.641], ["La", 0.3126, 0.9891, 0.8845], ["O", 0.0501, 0.003, 0.6255], ["O", 0.631, 0.4613, 0.8479], ["O", 0.8444, 0.5384, 0.6755]]}, "definitions": "The barrier for holes is the channel's valence edge less the insulator's, and that for electrons is the insulator's conduction edge less the channel's. By our own rule, the glass's valence edge passes over one filled level for every 20 anions, which in oxides usually puts it 0.2 to 0.7 eV under the highest, and with nitrogen can put it further. Its conduction edge passes over up to as many empty levels that are spread over fewer than ten atoms.", "notes_on_the_results": {"known_limit": "Against 12 measured cases on GaN and SiC, ten of this method's conduction edges were within about 0.8 eV, as often high as low. MgO's was about 3 eV too low, and that of an oxide of Al and Ti 1.5 eV too high. So a change in the barrier for electrons between insulators was no better than predicting none. "}, "run_times": ["r²SCAN and HSE06 on the channel's crystal (4 atoms): 11 s on 16 vCPUs (Intel Xeon).", "melt, quench and vibrations of the glass with PET-MAD, 6 runs (90 atoms): 837 to 2,904 s each on 4 vCPUs (AMD EPYC, Intel Xeon).", "r²SCAN relaxation of the glass in the DFT code, 6 runs (90 atoms): 275 to 450 s each on 16 vCPUs (AMD EPYC, Intel Xeon).", "levels of the glass in the DFT code, once with HSE06 and twice with dielectric-dependent PBE0, 6 runs (90 atoms): 260 to 976 s each on 16 vCPUs (AMD EPYC, Intel Xeon).", "melt and quench of the insulator on the channel with PET-MAD, 10 runs (272 atoms): 720 to 1,676 s each on 16 vCPUs (AMD EPYC, Intel Xeon).", "r²SCAN relaxation of the stack in the DFT code, 10 runs (362 atoms): 580 to 2,329 s each on 16 vCPUs (AMD EPYC, Intel Xeon)."]}